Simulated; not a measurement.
{"formula": "In8As7P", "space_group": "F-43m", "property": "a calculation that gave no result", "of": {"calculation": "a search for hops corrected by DFT", "settings": {"ion": "P", "by": "vacancy", "directions": 1}}, "method": {"name": "a search for hops corrected by DFT, for the crystal as relaxed in r²SCAN+rVV10", "program": "UPET 0.3.1, and the DFT code"}, "caution": "The crystal's structure or ground state is in some doubt; see the notes after the results.", "structure": {"cell": {"a": 12.114}, "sites": [["In", "16e", 0.1251, 0.1251, 0.1251], ["In", "16e", 0.6228, 0.6228, 0.6228], ["As", "4a", 0, 0, 0], ["As", "24g", 0.5004, 0.25, 0.25], ["P", "4b", 0.5, 0.5, 0.5]], "relaxed_in": "r²SCAN+rVV10", "starting_structure": "an ordered model of a disordered alloy, made by putting other elements into a structure from the Materials Project or the Crystallography Open Database and relaxing it with the learned potential PET-OMat"}, "ground_state": {"method": "r²SCAN+rVV10", "program": "dft", "energy_above_hull_meV_per_atom": 2, "magnetic_order": "none"}, "notes_on_the_results": {"notes": ["No barrier is given for P by vacancies, since DFT didn't settle the saddle in 10 steps from the learned potential's structure. The search ran in the learned potential PET-OMat, in a supercell of 64 atoms that repeats every 12.1 Å, with the crystal's lattice held. The vacancy is made by removing P³⁻, against a uniform background charge. The crystal's gap is too narrow to tell whether the vacancy keeps that charge, or passes some of it to the bands. Energies are counted from the vacancy's lowest form, and the potential's values, in the same supercell, are in brackets. Those come from structures that the potential relaxed and DFT didn't. The hop calculated in r²SCAN+rVV10 is one of 8.57 Å along ⟨110⟩, with its saddle at 4.15 eV (3.97). DFT's steps broke off before they had settled the saddle at 4.15 eV, so that energy is only the last step's, and is no result. The potential's own energies, on structures that it relaxed and DFT didn't, give 3.97 eV in this supercell. Taken as they stand, DFT's give a path in all three directions at 4.15 eV. That figure comes from a run that broke down, so it is no result. Within one search, any second potential only recalculates the energies, with no atom moved, and its figures aren't given here.", "The remaining notes are on the crystal's structure and ground state.", "In r²SCAN+rVV10, a gap as narrow as this crystal's is often half the real one, or less."]}, "run_times": {"this_calculation": ["The learned potential PET-MAD, relaxations and nudged elastic bands for a vacancy's hops (63 atoms, minima and saddles relaxed again with 255 atoms): 3.3 min on 16 vCPUs (Intel Xeon).", "The learned potential PET-OMat, relaxations and nudged elastic bands for a vacancy's hops (63 atoms, at least 1 path, minima and saddles relaxed again with 255 atoms): 6.7 min on 16 vCPUs (Intel Xeon).", "The learned potential PET-OMat, finite-difference Hessian to precondition DFT's steps, 2 runs (63 atoms): 32 to 35 s each on 4 vCPUs (AMD EPYC).", "r²SCAN+rVV10 single point, 13 runs (63 atoms, 4 k-points, charged cell): 20 to 30 s each on 16 vCPUs (AMD EPYC), summing to 5.3 min.", "Together these used 4.2 vCPU-hours."]}}